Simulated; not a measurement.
{"series": "Core levels after a step on several surfaces: first ZnEt₂ dissociates at its bond to Et; and in this step the fragment gives Et to the face", "what_changes": "the surface", "about": "These values are gathered from the members' own records, and the series may have further members that aren't given here. A pair of members is compared in the methods that have both. The methods disagree on it if two put it in opposite orders, each by more than any stated margin, and it's otherwise too close to tell if one is within that margin. Signs are counted likewise. A percentage is null where the mean size is within the margin. Agreement between methods doesn't show that they're right.", "quantities": [{"quantity": "Zn 2p3/2 binding energy from the Fermi level, in eV", "methods_and_checks": ["Plane-wave PAW DFT in VASP 6.6.1, as the difference of total energies with and without a core hole, corrected on a surface for the hole's periodic images. Each functional takes the same structure, which r²SCAN+rVV10 in our DFT code relaxed, mostly from a learned potential's proposal. Each element's binding energies are tied to one measured line, so the functionals' agreement on their size shows little, and it's their changes between members that test them. The runs have a frozen core, and on our test molecules r²SCAN's 2p shifts of Al, Si, P and S were on average 6 to 7% larger than all-electron PySCF's, by up to 0.6 eV, and some metals' were off by as large a share or more. A small shift whose initial- and final-state parts nearly cancel can be off by a larger one. A member with unlike atoms of an element gives the sort that its note names. Unless the quantity names an element, that atom can be of another element from one member to the next, as the one that binds comes first. Outside metals each face has its own zero, its vacuum level, so a change of binding energy between faces includes that of their potentials, and spectra wouldn't show it as it stands. Members can differ in their site and coverage, and their own records have the known errors."], "members": [{"member": "bare Co(0001)", "note": "2p3/2 of Zn, bonded to 3 Co of the surface; its sort is unchecked against measurements", "r²SCAN": 1021.3, "RPBE": 1021.29, "PBEsol": 1021.28}, {"member": "bare Cu(111)", "note": "2p3/2 of Zn, bonded to 3 Cu of the surface; its own record has a doubt; its sort is unchecked against measurements", "r²SCAN": 1021.47, "RPBE": 1021.51, "PBEsol": 1021.49}, {"member": "bare Ir(111)", "note": "2p3/2 of Zn, bonded to 3 Ir of the surface; its own record has a doubt; its sort is unchecked against measurements", "r²SCAN": 1021.06, "RPBE": 1021.11, "PBEsol": 1021.1}, {"member": "bare Mo(110)", "note": "2p3/2 of Zn, bonded to 4 Mo of the surface; its sort is unchecked against measurements", "r²SCAN": 1021.06, "RPBE": 1021.14, "PBEsol": 1021.15}, {"member": "bare Pt(111)", "note": "2p3/2 of Zn, bonded to 3 Pt of the surface; its own record has a doubt; its sort is unchecked against measurements", "r²SCAN": 1020.86, "RPBE": 1020.92, "PBEsol": 1020.91}, {"member": "bare Rh(111)", "note": "2p3/2 of Zn, bonded to 3 Rh of the surface; its sort is unchecked against measurements", "r²SCAN": 1020.99, "RPBE": 1021.05, "PBEsol": 1021.05}, {"member": "bare Ru(0001)", "note": "2p3/2 of Zn, bonded to 3 Ru of the surface; its sort is unchecked against measurements", "r²SCAN": 1021.19, "RPBE": 1021.23, "PBEsol": 1021.22}, {"member": "bare TiN(100)", "note": "2p3/2 of Zn, bonded to Ti of the surface; its sort is unchecked against measurements", "r²SCAN": 1022.4, "RPBE": 1022.37, "PBEsol": 1022.34}, {"member": "bare W(110)", "note": "2p3/2 of Zn, bonded to 4 W of the surface; its sort is unchecked against measurements", "r²SCAN": 1021.03, "RPBE": 1021.11, "PBEsol": 1021.12}], "agreement": {"margin": 0.1, "all methods": {"on_each_member's_sign": {"agree": 9, "disagree": 0}, "on_each_pair's_order": {"agree": 27, "disagree": 0, "too_close_to_tell": 9}}, "RPBE against r²SCAN": {"on_each_member's_sign": {"agree": 9, "disagree": 0}, "on_each_pair's_order": {"agree": 28, "disagree": 0, "too_close_to_tell": 8}, "mean_difference": 0.0411, "mean_absolute_difference_as_percent_of_the_mean_size": 0.0, "mean_absolute_difference_in_changes_between_members_as_percent_of_their_mean_size": 9.3}, "PBEsol against r²SCAN": {"on_each_member's_sign": {"agree": 9, "disagree": 0}, "on_each_pair's_order": {"agree": 27, "disagree": 0, "too_close_to_tell": 9}, "mean_difference": 0.0333, "mean_absolute_difference_as_percent_of_the_mean_size": 0.0, "mean_absolute_difference_in_changes_between_members_as_percent_of_their_mean_size": 12.5}}}, {"quantity": "C 1s binding energy from the Fermi level, in eV", "methods_and_checks": ["Plane-wave PAW DFT in VASP 6.6.1, as the difference of total energies with and without a core hole, corrected on a surface for the hole's periodic images. Each functional takes the same structure, which r²SCAN+rVV10 in our DFT code relaxed, mostly from a learned potential's proposal. Each element's binding energies are tied to one measured line, so the functionals' agreement on their size shows little, and it's their changes between members that test them. The runs have a frozen core, and on our test molecules r²SCAN's 2p shifts of Al, Si, P and S were on average 6 to 7% larger than all-electron PySCF's, by up to 0.6 eV, and some metals' were off by as large a share or more. A small shift whose initial- and final-state parts nearly cancel can be off by a larger one. A member with unlike atoms of an element gives the sort that its note names. Unless the quantity names an element, that atom can be of another element from one member to the next, as the one that binds comes first. Outside metals each face has its own zero, its vacuum level, so a change of binding energy between faces includes that of their potentials, and spectra wouldn't show it as it stands. Members can differ in their site and coverage, and their own records have the known errors."], "members": [{"member": "bare Co(0001)", "note": "1s of C in C2H5, bonded to 2 H and C, and to 3 Co of the surface; its sort is unchecked against measurements", "r²SCAN": 284.02, "RPBE": 284.14, "PBEsol": 284.23}, {"member": "bare Cu(111)", "note": "1s of C in C2H5, bonded to 2 H and C, and to 3 Cu of the surface; its own record has a doubt; its sort is unchecked against measurements", "r²SCAN": 283.69, "RPBE": 283.78, "PBEsol": 283.85}, {"member": "bare Ir(111)", "note": "1s of C in C2H5, bonded to 2 H and C, and to Ir of the surface; its own record has a doubt; its sort is unchecked against measurements", "r²SCAN": 282.95, "RPBE": 283.05, "PBEsol": 283.09}, {"member": "bare Mo(110)", "note": "1s of C in C2H5, bonded to 2 H and C, and to 3 Mo of the surface; its sort is unchecked against measurements", "r²SCAN": 284.62, "RPBE": 284.66, "PBEsol": 284.74}, {"member": "bare Pt(111)", "note": "1s of C in C2H5, bonded to 2 H and C, and to Pt of the surface; its own record has a doubt; its sort is unchecked against measurements", "r²SCAN": 283.23, "RPBE": 283.29, "PBEsol": 283.33}, {"member": "bare Rh(111)", "note": "1s of C in C2H5, bonded to 2 H and C, and to Rh of the surface; its sort is unchecked against measurements", "r²SCAN": 283.0, "RPBE": 283.08, "PBEsol": 283.12}, {"member": "bare Ru(0001)", "note": "1s of C in C2H5, bonded to 2 H and C, and to 3 Ru of the surface; its sort is unchecked against measurements", "r²SCAN": 284.43, "RPBE": 284.48, "PBEsol": 284.58}, {"member": "bare TiN(100)", "note": "1s of C in C2H5, bonded to 2 H and C, and to Ti of the surface; its sort is unchecked against measurements", "r²SCAN": 283.32, "RPBE": 283.29, "PBEsol": 283.31}, {"member": "bare W(110)", "note": "1s of C in C2H5, bonded to 2 H and C, and to 3 W of the surface; its sort is unchecked against measurements", "r²SCAN": 284.84, "RPBE": 284.88, "PBEsol": 284.96}], "agreement": {"margin": 0.1, "all methods": {"on_each_member's_sign": {"agree": 9, "disagree": 0}, "on_each_pair's_order": {"agree": 34, "disagree": 0, "too_close_to_tell": 2}}, "RPBE against r²SCAN": {"on_each_member's_sign": {"agree": 9, "disagree": 0}, "on_each_pair's_order": {"agree": 34, "disagree": 0, "too_close_to_tell": 2}, "mean_difference": 0.0611, "mean_absolute_difference_as_percent_of_the_mean_size": 0.0, "mean_absolute_difference_in_changes_between_members_as_percent_of_their_mean_size": 5.9}, "PBEsol against r²SCAN": {"on_each_member's_sign": {"agree": 9, "disagree": 0}, "on_each_pair's_order": {"agree": 34, "disagree": 0, "too_close_to_tell": 2}, "mean_difference": 0.123, "mean_absolute_difference_as_percent_of_the_mean_size": 0.0, "mean_absolute_difference_in_changes_between_members_as_percent_of_their_mean_size": 7.3}}}, {"quantity": "shift from the substrate's own line, of a surface atom that the species has changed, in eV", "methods_and_checks": ["Plane-wave PAW DFT in VASP 6.6.1, as the difference of total energies with and without a core hole, corrected on a surface for the hole's periodic images. Each functional takes the same structure, which r²SCAN+rVV10 in our DFT code relaxed, mostly from a learned potential's proposal. Each element's binding energies are tied to one measured line, so the functionals' agreement on their size shows little, and it's their changes between members that test them. The runs have a frozen core, and on our test molecules r²SCAN's 2p shifts of Al, Si, P and S were on average 6 to 7% larger than all-electron PySCF's, by up to 0.6 eV, and some metals' were off by as large a share or more. A small shift whose initial- and final-state parts nearly cancel can be off by a larger one. A member with unlike atoms of an element gives the sort that its note names. Unless the quantity names an element, that atom can be of another element from one member to the next, as the one that binds comes first. Outside metals each face has its own zero, its vacuum level, so a change of binding energy between faces includes that of their potentials, and spectra wouldn't show it as it stands. Members can differ in their site and coverage, and their own records have the known errors."], "members": [{"member": "bare Co(0001)", "note": "2p3/2 of surface Co bonded to 9 Co, and to 2 C of the species; its own record has a doubt; its sort is unchecked against measurements", "r²SCAN": -0.04, "RPBE": -0.14, "PBEsol": -0.14}, {"member": "bare Cu(111)", "note": "2p3/2 of surface Cu bonded to 9 Cu, and to C of the species; its own record has a doubt; its sort is unchecked against measurements", "r²SCAN": -0.17, "RPBE": -0.16, "PBEsol": -0.15}, {"member": "bare Ge(100), with buckled dimers (p(2×2))", "note": "3d5/2 of surface Ge bonded to 3 Ge, and to C of the species; the mean of 1 at -0.19 and 1 at 0.09 in r²SCAN; its sort is unchecked against measurements", "r²SCAN": -0.05, "HSE06": -0.02, "PBEsol": -0.06}, {"member": "bare Ir(111)", "note": "4f7/2 of surface Ir bonded to 9 Ir, and to C of the species; its own record has a doubt; its sort is unchecked against measurements", "r²SCAN": -0.33, "RPBE": -0.32, "PBEsol": -0.32}, {"member": "bare Mo(110)", "note": "3d5/2 of surface Mo bonded to H and 10 Mo, and to 2 C of the species; its sort is unchecked against measurements", "r²SCAN": -0.03, "RPBE": -0.04, "PBEsol": -0.03}, {"member": "bare Pt(111)", "note": "4f7/2 of surface Pt bonded to 9 Pt, and to C of the species; its own record has a doubt; its sort is unchecked against measurements", "r²SCAN": 0.46, "RPBE": 0.38, "PBEsol": 0.34}, {"member": "bare Rh(111)", "note": "3d5/2 of surface Rh bonded to 9 Rh, and to C of the species; its sort is unchecked against measurements", "r²SCAN": -0.12, "RPBE": -0.15, "PBEsol": -0.17}, {"member": "bare Ru(0001)", "note": "3d5/2 of surface Ru bonded to 9 Ru, and to C of the species; its sort is unchecked against measurements", "r²SCAN": -0.22, "RPBE": -0.21, "PBEsol": -0.2}, {"member": "bare TiN(100)", "note": "2p3/2 of surface Ti bonded to 5 N, and to C of the species; its sort is unchecked against measurements", "r²SCAN": 0.4, "RPBE": 0.28, "PBEsol": 0.24}, {"member": "bare W(110)", "note": "4f7/2 of surface W bonded to H and 10 W, and to 2 C of the species; its sort is unchecked against measurements", "r²SCAN": -0.03, "RPBE": -0.03, "PBEsol": -0.03}, {"member": "bare monoclinic ZrO₂(-111)", "note": "3d5/2 of surface Zr bonded to 6 O, and to C of the species; its sort is unchecked against measurements", "r²SCAN": -0.45, "HSE06": -0.52, "PBEsol": -0.39}], "agreement": {"margin": 0.1, "all methods": {"on_each_member's_sign": {"agree": 7, "disagree": 0, "too_close_to_tell": 4}, "on_each_pair's_order": {"agree": 37, "disagree": 0, "too_close_to_tell": 18}}, "PBEsol against r²SCAN": {"on_each_member's_sign": {"agree": 7, "disagree": 0, "too_close_to_tell": 4}, "on_each_pair's_order": {"agree": 37, "disagree": 0, "too_close_to_tell": 18}, "mean_difference": -0.03, "mean_absolute_difference_as_percent_of_the_mean_size": 23.9, "mean_absolute_difference_in_changes_between_members_as_percent_of_their_mean_size": 25.6}, "RPBE against r²SCAN": {"on_each_member's_sign": {"agree": 6, "disagree": 0, "too_close_to_tell": 3}, "on_each_pair's_order": {"agree": 24, "disagree": 0, "too_close_to_tell": 12}, "mean_difference": -0.0344, "mean_absolute_difference_as_percent_of_the_mean_size": 20.6, "mean_absolute_difference_in_changes_between_members_as_percent_of_their_mean_size": 19.7}, "HSE06 against r²SCAN": {"on_each_member's_sign": {"agree": 1, "disagree": 0, "too_close_to_tell": 1}, "on_each_pair's_order": {"agree": 1, "disagree": 0}, "mean_difference": -0.02, "mean_absolute_difference_as_percent_of_the_mean_size": 20.0, "mean_absolute_difference_in_changes_between_members_as_percent_of_their_mean_size": 25.0}}}, {"quantity": "Zn 2p3/2 binding energy from the clean face's vacuum level, in eV", "methods_and_checks": ["Plane-wave PAW DFT in VASP 6.6.1, as the difference of total energies with and without a core hole, corrected on a surface for the hole's periodic images. Each functional takes the same structure, which r²SCAN+rVV10 in our DFT code relaxed, mostly from a learned potential's proposal. Each element's binding energies are tied to one measured line, so the functionals' agreement on their size shows little, and it's their changes between members that test them. The runs have a frozen core, and on our test molecules r²SCAN's 2p shifts of Al, Si, P and S were on average 6 to 7% larger than all-electron PySCF's, by up to 0.6 eV, and some metals' were off by as large a share or more. A small shift whose initial- and final-state parts nearly cancel can be off by a larger one. A member with unlike atoms of an element gives the sort that its note names. Unless the quantity names an element, that atom can be of another element from one member to the next, as the one that binds comes first. Outside metals each face has its own zero, its vacuum level, so a change of binding energy between faces includes that of their potentials, and spectra wouldn't show it as it stands. Members can differ in their site and coverage, and their own records have the known errors."], "members": [{"member": "bare Ge(100), with buckled dimers (p(2×2))", "note": "2p3/2 of Zn, bonded to 2 Ge of the surface; its sort is unchecked against measurements", "r²SCAN": 1026.99, "HSE06": 1027.09, "PBEsol": 1026.78}, {"member": "bare monoclinic ZrO₂(-111)", "note": "2p3/2 of Zn, bonded to 3 O of the surface; its own record has a doubt; its sort is unchecked against measurements. Its energy was slow to settle, probably as electrons drifted into a level that the hole pulls down, so every functional's value may include some or all of that transfer.", "HSE06": 1028.04, "PBEsol": 1027.72}]}, {"quantity": "C 1s binding energy from the clean face's vacuum level, in eV", "methods_and_checks": ["Plane-wave PAW DFT in VASP 6.6.1, as the difference of total energies with and without a core hole, corrected on a surface for the hole's periodic images. Each functional takes the same structure, which r²SCAN+rVV10 in our DFT code relaxed, mostly from a learned potential's proposal. Each element's binding energies are tied to one measured line, so the functionals' agreement on their size shows little, and it's their changes between members that test them. The runs have a frozen core, and on our test molecules r²SCAN's 2p shifts of Al, Si, P and S were on average 6 to 7% larger than all-electron PySCF's, by up to 0.6 eV, and some metals' were off by as large a share or more. A small shift whose initial- and final-state parts nearly cancel can be off by a larger one. A member with unlike atoms of an element gives the sort that its note names. Unless the quantity names an element, that atom can be of another element from one member to the next, as the one that binds comes first. Outside metals each face has its own zero, its vacuum level, so a change of binding energy between faces includes that of their potentials, and spectra wouldn't show it as it stands. Members can differ in their site and coverage, and their own records have the known errors."], "members": [{"member": "bare Ge(100), with buckled dimers (p(2×2))", "note": "1s of C in C2H5, bonded to 2 H and C, and to Ge of the surface; its sort is unchecked against measurements", "r²SCAN": 288.71, "HSE06": 288.72, "PBEsol": 288.74}, {"member": "bare monoclinic ZrO₂(-111)", "note": "1s of C in C2H5, bonded to 2 H and C, and to Zr of the surface; the mean of 1 at 287.59 and 1 at 288.10 in r²SCAN; its sort is unchecked against measurements", "r²SCAN": 287.84, "HSE06": 287.9, "PBEsol": 288.0}], "agreement": {"margin": 0.1, "all methods": {"on_each_member's_sign": {"agree": 2, "disagree": 0}, "on_each_pair's_order": {"agree": 1, "disagree": 0}}, "HSE06 against r²SCAN": {"on_each_member's_sign": {"agree": 2, "disagree": 0}, "on_each_pair's_order": {"agree": 1, "disagree": 0}, "mean_difference": 0.035, "mean_absolute_difference_as_percent_of_the_mean_size": 0.0, "mean_absolute_difference_in_changes_between_members_as_percent_of_their_mean_size": 5.7}, "PBEsol against r²SCAN": {"on_each_member's_sign": {"agree": 2, "disagree": 0}, "on_each_pair's_order": {"agree": 1, "disagree": 0}, "mean_difference": 0.095, "mean_absolute_difference_as_percent_of_the_mean_size": 0.0, "mean_absolute_difference_in_changes_between_members_as_percent_of_their_mean_size": 14.9}}}]}